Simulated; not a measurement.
{"formula": "NpPN", "space_group": "Cmcm", "property": "magnetic ground state among collinear orders", "method": {"name": "r²SCAN", "program": "dft", "known_error": "On compounds of Ce, Yb and the actinides in our tests, it told rightly whether a magnet has a net moment or is an antiferromagnet in 29 of 41, and gave moments to 30 of 43 that have no magnetic order."}, "notes": ["The moments are spins alone, and a site's is that within a sphere whose radius is about 0.4 of its atom's shortest bond.", "The values with spin–orbit coupling rest on a further run, with no atom moved and the spins started along c. All the others leave it out. A small change in an actinide's spin doesn't show that the coupling matters little.", "A partly filled 5f shell has several states in r²SCAN, and a calculation can end in one that is up to 0.1 eV per atom above the lowest, with another gap and another ranking of the magnetic orders. In our tests, r²SCAN's volumes for metals with moments on uranium, plutonium or americium ran from 6% too small to 15% too large.", "The moments on neptunium are the spins alone, without the orbital moment, which opposes the spin and is usually as large or larger. The real moments on neptunium, and their order, may be quite different, and in many such metals they vanish.", "The fillings of the 5f orbitals in these states weren't compared, so some of the difference between them may not be a coupling of the spins.", "DFT can miss strong correlation in the 5f bands of neptunium, so the real states at the Fermi level may be quite different.", "r²SCAN can give a metal moments that are too large, or that the real one lacks, and can choose the wrong order."], "caution": "Some of these results are doubtful; see the notes after them.", "structure": {"cell": {"a": 3.849, "b": 12.879, "c": 3.864}, "sites": [["Np", "4c", 0, 0.1592, 0.25], ["P", "4c", 0, 0.4571, 0.25], ["N", "4c", 0, 0.7472, 0.25]], "relaxed_in": "r²SCAN", "starting_structure": "a calculated one from the Alexandria database"}, "values": {"magnetic_order": "antiferromagnetic", "kind_of_order_is_decided_in_this_method": true, "net_moment_μB_per_formula_unit": 0.0, "site_moments_μB": {"Np": [2.51, -2.51], "N": [0.2, -0.2]}, "with_spin_orbit": {"sizes_of_spin_moments_μB": {"Np": 2.34, "N": 0.17}}, "without_it_on_the_same_k_points": {"sizes_of_spin_moments_μB": {"Np": 2.51, "N": 0.2}}, "list_of_orders": [{"order": "the ground state's order (spins opposed in none of the Np–Np pairs at 3.58 Å, none at 3.86 Å and all at 4.57 Å)", "energy_meV_per_magnetic_atom": -28}, {"order": "parallel spins", "energy_meV_per_magnetic_atom": 0}, {"order": "spins opposed in half of the Np–Np pairs at 3.58 Å, all at 3.86 Å and half at 4.57 Å", "energy_meV_per_magnetic_atom": 12.6}, {"order": "spins opposed in half of the Np–Np pairs at 3.58 Å, none at 3.86 Å and half at 4.57 Å", "energy_meV_per_magnetic_atom": 13.3}, {"order": "spins opposed in all of the Np–Np pairs at 3.58 Å, none at 3.86 Å and all at 4.57 Å", "energy_meV_per_magnetic_atom": 36}]}, "ground_state": {"method": "r²SCAN", "program": "dft", "energy_above_hull_meV_per_atom": 123}, "notes_on_the_results": {"notes": ["By their coarse meshes of k-points, the list's energies can be several meV off.", "Spins are parallel out to 3.86 Å, and opposed in all of the Np–Np pairs at 4.53 Å and in none at 5.45 Å. The spins form (010) layers 2.3 to 4.1 Å apart, two up and two down.", "This is the lowest state found from ten collinear starts. The list's distances and energies, per Np, are from rougher runs with fewer k-points, on the structure relaxed from parallel spins. With the two compared states relaxed and with the full k-points, this state lies 60 meV per Np below parallel spins. The list leaves out further states, from +24 up.", "This order ends lower than in the list, after a relaxation that strains the crystal by up to 2.7% and shifts atoms by up to 0.06 Å."]}}